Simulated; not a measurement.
{"series": "on several surfaces: first ZrCp(NMe₂)₃ binds at X–H and loses NMe₂ as HNMe₂; and in this step the grafted group's NMe₂ gives a hydrogen to the central atom and leaves", "what_changes": "the surface", "about": "These values are gathered from the members' own records, and the series may have further members that aren't given here. A pair of members is compared in the methods that have both. The methods disagree on it if two put it in opposite orders, each by more than any stated margin, and it's otherwise too close to tell if one is within that margin. Signs are counted likewise. A percentage is null where the mean size is within the margin. Agreement between methods doesn't show that they're right.", "quantities": [{"quantity": "the barrier from the lowest earlier minimum on the surface to the saddle, in eV", "methods_and_checks": [{"for": ["hydroxylated monoclinic ZrO₂(-111), with 4.5 bridging OH per nm²"], "about": "Plane-wave PAW DFT on slabs in the DFT code, with no zero-point terms. A learned potential proposed the structures, r²SCAN+rVV10 converged them, and any other method is a single point on those. This sort of step hasn't been checked against measurements. Where 17 of our saddles' energies from the gas were set against experiments, mostly for small molecules on silicon and metals, r²SCAN+rVV10 was off by 0.38 eV on average (70% of their mean size), and too low in 16. On the same structures the error was 0.30 eV (55%) in rev-vdW-DF2, 0.28 eV (51%) in RPBE. RPBE has no dispersion term, so can put a state that dispersion binds, as it does a large adsorbed molecule, far too high. The methods' agreement is therefore also counted without it."}, {"for": ["α-cristobalite SiO₂(101) with 4.9 single silanols per nm²"], "about": "Plane-wave PAW DFT on slabs in the DFT code, with no zero-point terms. A learned potential proposed the structures, r²SCAN+rVV10 converged them, and any other method is a single point on those. This sort of step hasn't been checked against measurements. Where 17 of our saddles' energies from the gas were set against experiments, mostly for small molecules on silicon and metals, r²SCAN+rVV10 was off by 0.38 eV on average (70% of their mean size), and too low in 16. On the same structures the error was 0.30 eV (55%) in rev-vdW-DF2, 0.28 eV (51%) in RPBE. RPBE has no dispersion term, so can put a state that dispersion binds, as it does a large adsorbed molecule, far too high. The methods' agreement is therefore also counted without it. A value “on a cluster” is a hybrid's on the slab, corrected to the named method on a cluster that is cut from it, and so isn't independent of that hybrid's."}], "members": [{"member": "hydroxylated monoclinic ZrO₂(-111), with 4.5 bridging OH per nm²", "note": "Its own record lists a doubt. Its saddle is very loose, or another motion's.", "r²SCAN+rVV10": 2.3, "HSE06-D3(BJ)": 2.33, "rev-vdW-DF2": 2.12, "RPBE": 1.89, "ωB97M-V": 2.28}, {"member": "α-cristobalite SiO₂(101) with 4.9 single silanols per nm²", "r²SCAN+rVV10": 2.01, "CCSD(T) on a cluster": 2.02, "HSE06-D3(BJ)": 2.05, "rev-vdW-DF2": 1.9, "RPBE": 1.9, "ωB97M-V": 2.0}], "agreement": {"margin": 0.03, "all methods but RPBE and CCSD(T) on a cluster": {"on_each_member's_sign": {"agree": 2, "disagree": 0}, "on_each_pair's_order": {"agree": 1, "disagree": 0}}, "all methods": {"on_each_member's_sign": {"agree": 2, "disagree": 0}, "on_each_pair's_order": {"agree": 0, "disagree": 0, "too_close_to_tell": 1}}, "HSE06-D3(BJ) against r²SCAN+rVV10": {"on_each_member's_sign": {"agree": 2, "disagree": 0}, "on_each_pair's_order": {"agree": 1, "disagree": 0}, "mean_difference": 0.035, "mean_absolute_difference_as_percent_of_the_mean_size": 1.6, "mean_absolute_difference_in_changes_between_members_as_percent_of_their_mean_size": 3.4}, "rev-vdW-DF2 against r²SCAN+rVV10": {"on_each_member's_sign": {"agree": 2, "disagree": 0}, "on_each_pair's_order": {"agree": 1, "disagree": 0}, "mean_difference": -0.145, "mean_absolute_difference_as_percent_of_the_mean_size": 6.7, "mean_absolute_difference_in_changes_between_members_as_percent_of_their_mean_size": 24.1}, "ωB97M-V against r²SCAN+rVV10": {"on_each_member's_sign": {"agree": 2, "disagree": 0}, "on_each_pair's_order": {"agree": 1, "disagree": 0}, "mean_difference": -0.015, "mean_absolute_difference_as_percent_of_the_mean_size": 0.7, "mean_absolute_difference_in_changes_between_members_as_percent_of_their_mean_size": 3.4}, "RPBE against r²SCAN+rVV10": {"on_each_member's_sign": {"agree": 2, "disagree": 0}, "on_each_pair's_order": {"agree": 0, "disagree": 0, "too_close_to_tell": 1}, "mean_difference": -0.26, "mean_absolute_difference_as_percent_of_the_mean_size": 12.1, "mean_absolute_difference_in_changes_between_members_as_percent_of_their_mean_size": 103.4}}}, {"quantity": "the largest rise on the whole way from the reactants to the products, any desorption included, in eV", "methods_and_checks": [{"for": ["hydroxylated monoclinic ZrO₂(-111), with 4.5 bridging OH per nm²"], "about": "Plane-wave PAW DFT on slabs in the DFT code, with no zero-point terms. A learned potential proposed the structures, r²SCAN+rVV10 converged them, and any other method is a single point on those. This sort of step hasn't been checked against measurements. Where 17 of our saddles' energies from the gas were set against experiments, mostly for small molecules on silicon and metals, r²SCAN+rVV10 was off by 0.38 eV on average (70% of their mean size), and too low in 16. On the same structures the error was 0.30 eV (55%) in rev-vdW-DF2, 0.28 eV (51%) in RPBE. RPBE has no dispersion term, so can put a state that dispersion binds, as it does a large adsorbed molecule, far too high. The methods' agreement is therefore also counted without it."}, {"for": ["α-cristobalite SiO₂(101) with 4.9 single silanols per nm²"], "about": "Plane-wave PAW DFT on slabs in the DFT code, with no zero-point terms. A learned potential proposed the structures, r²SCAN+rVV10 converged them, and any other method is a single point on those. This sort of step hasn't been checked against measurements. Where 17 of our saddles' energies from the gas were set against experiments, mostly for small molecules on silicon and metals, r²SCAN+rVV10 was off by 0.38 eV on average (70% of their mean size), and too low in 16. On the same structures the error was 0.30 eV (55%) in rev-vdW-DF2, 0.28 eV (51%) in RPBE. RPBE has no dispersion term, so can put a state that dispersion binds, as it does a large adsorbed molecule, far too high. The methods' agreement is therefore also counted without it. A value “on a cluster” is a hybrid's on the slab, corrected to the named method on a cluster that is cut from it, and so isn't independent of that hybrid's."}], "members": [{"member": "hydroxylated monoclinic ZrO₂(-111), with 4.5 bridging OH per nm²", "note": "Its own record lists a doubt. Its saddle is very loose, or another motion's.", "r²SCAN+rVV10": 2.3, "HSE06-D3(BJ)": 2.33, "rev-vdW-DF2": 2.12, "RPBE": 1.89, "ωB97M-V": 2.28}, {"member": "α-cristobalite SiO₂(101) with 4.9 single silanols per nm²", "r²SCAN+rVV10": 2.45, "CCSD(T) on a cluster": 2.33, "HSE06-D3(BJ)": 2.4, "rev-vdW-DF2": 2.29, "RPBE": 1.9, "ωB97M-V": 2.3}], "agreement": {"margin": 0.03, "all methods but RPBE and CCSD(T) on a cluster": {"on_each_member's_sign": {"agree": 2, "disagree": 0}, "on_each_pair's_order": {"agree": 0, "disagree": 0, "too_close_to_tell": 1}}, "all methods": {"on_each_member's_sign": {"agree": 2, "disagree": 0}, "on_each_pair's_order": {"agree": 0, "disagree": 0, "too_close_to_tell": 1}}, "HSE06-D3(BJ) against r²SCAN+rVV10": {"on_each_member's_sign": {"agree": 2, "disagree": 0}, "on_each_pair's_order": {"agree": 1, "disagree": 0}, "mean_difference": -0.01, "mean_absolute_difference_as_percent_of_the_mean_size": 1.7, "mean_absolute_difference_in_changes_between_members_as_percent_of_their_mean_size": 53.3}, "rev-vdW-DF2 against r²SCAN+rVV10": {"on_each_member's_sign": {"agree": 2, "disagree": 0}, "on_each_pair's_order": {"agree": 1, "disagree": 0}, "mean_difference": -0.17, "mean_absolute_difference_as_percent_of_the_mean_size": 7.2, "mean_absolute_difference_in_changes_between_members_as_percent_of_their_mean_size": 13.3}, "ωB97M-V against r²SCAN+rVV10": {"on_each_member's_sign": {"agree": 2, "disagree": 0}, "on_each_pair's_order": {"agree": 0, "disagree": 0, "too_close_to_tell": 1}, "mean_difference": -0.085, "mean_absolute_difference_as_percent_of_the_mean_size": 3.6, "mean_absolute_difference_in_changes_between_members_as_percent_of_their_mean_size": 86.7}, "RPBE against r²SCAN+rVV10": {"on_each_member's_sign": {"agree": 2, "disagree": 0}, "on_each_pair's_order": {"agree": 0, "disagree": 0, "too_close_to_tell": 1}, "mean_difference": -0.48, "mean_absolute_difference_as_percent_of_the_mean_size": 20.2, "mean_absolute_difference_in_changes_between_members_as_percent_of_their_mean_size": 93.3}}}, {"quantity": "the reaction energy, in eV", "methods_and_checks": [{"for": ["hydroxylated monoclinic ZrO₂(-111), with 4.5 bridging OH per nm²"], "about": "Plane-wave PAW DFT on slabs in the DFT code, with no zero-point terms. A learned potential proposed the structures, r²SCAN+rVV10 converged them, and any other method is a single point on those. This sort of step hasn't been checked against measurements. Where 17 of our saddles' energies from the gas were set against experiments, mostly for small molecules on silicon and metals, r²SCAN+rVV10 was off by 0.38 eV on average (70% of their mean size), and too low in 16. On the same structures the error was 0.30 eV (55%) in rev-vdW-DF2, 0.28 eV (51%) in RPBE. RPBE has no dispersion term, so can put a state that dispersion binds, as it does a large adsorbed molecule, far too high. The methods' agreement is therefore also counted without it."}, {"for": ["α-cristobalite SiO₂(101) with 4.9 single silanols per nm²"], "about": "Plane-wave PAW DFT on slabs in the DFT code, with no zero-point terms. A learned potential proposed the structures, r²SCAN+rVV10 converged them, and any other method is a single point on those. This sort of step hasn't been checked against measurements. Where 17 of our saddles' energies from the gas were set against experiments, mostly for small molecules on silicon and metals, r²SCAN+rVV10 was off by 0.38 eV on average (70% of their mean size), and too low in 16. On the same structures the error was 0.30 eV (55%) in rev-vdW-DF2, 0.28 eV (51%) in RPBE. RPBE has no dispersion term, so can put a state that dispersion binds, as it does a large adsorbed molecule, far too high. The methods' agreement is therefore also counted without it. A value “on a cluster” is a hybrid's on the slab, corrected to the named method on a cluster that is cut from it, and so isn't independent of that hybrid's."}], "members": [{"member": "hydroxylated monoclinic ZrO₂(-111), with 4.5 bridging OH per nm²", "note": "Its own record lists a doubt.", "r²SCAN+rVV10": 1.84, "HSE06-D3(BJ)": 1.79, "rev-vdW-DF2": 1.6, "RPBE": 0.53, "ωB97M-V": 1.81}, {"member": "α-cristobalite SiO₂(101) with 4.9 single silanols per nm²", "r²SCAN+rVV10": 2.35, "HSE06-D3(BJ)": 2.3, "rev-vdW-DF2": 2.17, "RPBE": 1.43, "ωB97M-V": 2.24}], "agreement": {"margin": 0.03, "all methods but RPBE": {"on_each_member's_sign": {"agree": 2, "disagree": 0}, "on_each_pair's_order": {"agree": 1, "disagree": 0}}, "all methods": {"on_each_member's_sign": {"agree": 2, "disagree": 0}, "on_each_pair's_order": {"agree": 1, "disagree": 0}}, "HSE06-D3(BJ) against r²SCAN+rVV10": {"on_each_member's_sign": {"agree": 2, "disagree": 0}, "on_each_pair's_order": {"agree": 1, "disagree": 0}, "mean_difference": -0.05, "mean_absolute_difference_as_percent_of_the_mean_size": 2.4, "mean_absolute_difference_in_changes_between_members_as_percent_of_their_mean_size": 0.0}, "rev-vdW-DF2 against r²SCAN+rVV10": {"on_each_member's_sign": {"agree": 2, "disagree": 0}, "on_each_pair's_order": {"agree": 1, "disagree": 0}, "mean_difference": -0.21, "mean_absolute_difference_as_percent_of_the_mean_size": 10.0, "mean_absolute_difference_in_changes_between_members_as_percent_of_their_mean_size": 11.8}, "ωB97M-V against r²SCAN+rVV10": {"on_each_member's_sign": {"agree": 2, "disagree": 0}, "on_each_pair's_order": {"agree": 1, "disagree": 0}, "mean_difference": -0.07, "mean_absolute_difference_as_percent_of_the_mean_size": 3.3, "mean_absolute_difference_in_changes_between_members_as_percent_of_their_mean_size": 15.7}, "RPBE against r²SCAN+rVV10": {"on_each_member's_sign": {"agree": 2, "disagree": 0}, "on_each_pair's_order": {"agree": 1, "disagree": 0}, "mean_difference": -1.12, "mean_absolute_difference_as_percent_of_the_mean_size": 53.2, "mean_absolute_difference_in_changes_between_members_as_percent_of_their_mean_size": 76.5}}}]}